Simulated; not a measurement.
{"formula": "Cs2Ga3", "space_group": "I4/mmm", "property": "relaxed structure and formation energy", "method": {"name": "r²SCAN", "program": "dft", "known_error": "On alloys and other crystals with few anions or none in our tests, it missed measured formation enthalpies by 0.05 eV per atom and volumes by 1.5% on average. Its competing phases and elements may have used any of our builds. Put on one zero, their energies agreed within 0.13 meV per atom in nine of ten, but about one magnetic run in fifty ended in another state."}, "notes": ["A learned potential took the relaxation's first steps, and DFT finished it. No distortion of lower symmetry was looked for, except any that an order of spins or orbitals brings, so the crystal may be unstable against one.", "The hull is built from a list of measured and predicted phases of these elements, in the same method. Most of those were relaxed by a learned potential and then loosely by DFT, which in a few left the potential's cell as it was.", "A label such as Cs1 counts that element's sites, in the structure's order.", "The formation energy is relative to bcc Cs and α-Ga.", "Our list of phases has no other structure of this formula, so none was compared."], "caution": "Some of these results are doubtful; see the notes after them.", "values": {"formation_energy_eV_per_atom": -0.222, "energy_above_hull_meV_per_atom": 1, "cohesive_energy_eV_per_atom": 2.2, "band_gap_eV": 0.06, "gap_is_direct": false, "least_direct_gap_eV": 0.23, "density_g_per_cm3": 4.92, "volume_Å3_per_atom": 32.08, "magnetic_order": "none", "dimensions_of_bonding": 3, "is_polar": false, "nearest_neighbours_Å": {"Ga–Ga": 2.57, "Cs–Cs": 3.69, "Cs–Ga": 3.76}, "neighbours": {"Cs1": "4 Ga at 3.76 Å and 8 Cs (4 at 3.87 and 4 at 4.40 Å) [4 more Ga at 4.35 Å]", "Cs2": "5 Cs (1 at 3.69 and 4 at 3.87 Å) and 13 Ga (8 at 3.84, 4 at 4.40 and 1 at 4.43 Å)", "Ga1": "4 Ga at 2.73 Å and 9 Cs (4 at 3.76, 4 at 4.40 and 1 at 4.43 Å) [1 more Ga at 4.07 Å]", "Ga2": "5 Ga (2 at 2.57, 1 at 2.58 and 2 at 2.73 Å) and 4 Cs at 3.84 Å [1 more Ga at 3.64 Å]"}, "lowest_mixture_of_other_formulas": [{"formula": "Cs8Ga11", "space_group": "R-3c", "share_of_atoms": 0.877, "formation_energy_eV_per_atom": -0.223, "structure_is_from": "the Materials Project"}, {"formula": "CsGa3", "space_group": "I-4m2", "share_of_atoms": 0.123, "formation_energy_eV_per_atom": -0.226, "structure_is_from": "the Materials Project"}], "energy_above_that_mixture_meV_per_atom": 1}, "structure": {"cell": {"a": 6.216, "c": 16.609}, "sites": [["Cs", "4d", 0, 0.5, 0.25], ["Cs", "4e", 0, 0, 0.389], ["Ga", "4e", 0, 0, 0.1226], ["Ga", "8i", 0.2926, 0, 0]], "relaxed_in": "r²SCAN", "before_relaxation": {"source": "a calculated one, made by putting other elements into a structure from the Materials Project or the Crystallography Open Database and relaxing it with the learned potential PET-OMat", "space_group": "I4/mmm", "cell": {"a": 6.426, "c": 16.411}, "sites": [["Cs", "4d", 0, 0.5, 0.25], ["Cs", "4e", 0, 0, 0.3901], ["Ga", "4e", 0, 0, 0.1242], ["Ga", "8i", 0.2895, 0, 0]]}}, "notes_on_the_results": {"notes": ["With a gap as narrow as this crystal's, r²SCAN can put the wrong valley lowest, as it does in Ge.", "The relaxed crystal is itself among the listed phases, one built by analogy with a form of Cs₂In₃.", "No moments survive from a start with parallel spins.", "The band gap is indirect, from the zone-boundary point k = (0.5, 0.5, 0) to Γ. The least direct gap lies at the zone-boundary point k = (0.5, 0.5, 0). Here k is in the reciprocal axes of the conventional cell.", "In r²SCAN, a gap as narrow as this crystal's is often half the real one, or less."]}, "run_times": {"relaxation_and_ground_state": ["The learned potential PET-MAD, first guess at the structure, which DFT may not use (10 atoms): 15 s on 4 vCPUs (AMD EPYC).", "r²SCAN single point, 5 runs (10 atoms): from 7 s (32 k-points, light settings) to 21 s (32 k-points, spin-polarised) on 4 vCPUs, summing to 65 s.", "r²SCAN relaxation (10 atoms, 147 k-points, 5 steps): 14 s on 16 vCPUs (AMD EPYC).", "r²SCAN single point with band energies (10 atoms, 147 k-points, bands at 91 k-points): 14 s on 16 vCPUs (Intel Xeon).", "r²SCAN single point with band energies, 2 runs (10 atoms, 147 k-points): 14 s (bands at 4 k-points) and 19 s (bands at 12 k-points) on 4 vCPUs (Intel Xeon).", "Together these used 15 vCPU-minutes."]}}